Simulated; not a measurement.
{"formula": "BaIn2Te4", "space_group": "P4/nbm", "property": "electronic permittivity and Born charges", "method": {"name": "HSE06 perturbation theory, with the ions held, on the structure from r²SCAN+rVV10", "program": "dft", "known_error": "In our tests of HSE06 on 19 crystals without moments, the electronic permittivity was typically 2% from the measured one, and at worst 35% too low."}, "notes": ["The indices and the reflectance, at normal incidence, hold well below the gap and above the vibrations, and the polarisability is by Clausius and Mossotti's relation. A single permittivity is a mean over directions, and the single index and the reflectance follow from the mean electronic permittivity. The principal indices are listed lowest first, and the birefringence is their spread.", "Tensors have x along a and y in the plane of a and b, and a Born tensor is that of the atom at its site's listed position, with a row for each direction of the field. An element's sites are numbered in the structure's order.", "The structure's stability wasn't tested in HSE06.", "The values leave out spin–orbit coupling.", "The remaining notes are on the crystal's structure and ground state.", "The gap in r²SCAN+rVV10 is typically 20 to 30% too narrow, by our tests.", "With spin–orbit coupling a gap in r²SCAN+rVV10 is usually too narrow, so it needn't be nearer the real one than the gap without."], "caution": "Some of these results are doubtful; see the notes after them.", "values": {"electronic_permittivity": 7.28, "refractive_index": 2.7, "principal_refractive_indices": [2.558, 2.558, 2.96], "birefringence": 0.402, "reflectance_below_the_gap": 0.211, "electronic_polarisability_Å3_per_formula_unit": 42.4, "electronic_permittivity_tensor": [[6.54, 0, 0], [0, 6.54, 0], [0, 0, 8.76]], "born_charges_e": [{"site": "Ba", "mean": 2.65, "tensor": [[3.03, 0, 0], [0, 3.03, 0], [0, 0, 1.91]]}, {"site": "In1", "mean": 2.58, "tensor": [[2.29, 0, 0], [0, 2.29, 0], [0, 0, 3.15]]}, {"site": "In2", "mean": 3.06, "tensor": [[2.38, 0, 0], [0, 2.38, 0], [0, 0, 4.42]]}, {"site": "Te", "mean": -2.07, "tensor": [[-1.92, 0.25, -0.26], [0.25, -1.92, 0.26], [-0.21, 0.21, -2.37]]}]}, "structure": {"origin_choice": 2, "cell": {"a": 8.568, "c": 7.141}, "sites": [["Ba", "2a", 0.25, 0.25, 0], ["In", "2c", 0.75, 0.25, 0], ["In", "2d", 0.75, 0.25, 0.5], ["Te", "8m", 0.0703, 0.9297, 0.25]], "relaxed_in": "r²SCAN+rVV10", "starting_structure": "a guess, made by putting other elements into another crystal's structure, and relaxing or resizing it with learned potentials"}, "ground_state": {"method": "r²SCAN+rVV10", "program": "dft", "energy_above_hull_meV_per_atom": 0, "magnetic_order": "none"}, "notes_on_the_results": {"notes": ["Where the gap without exact exchange is narrow or closed, as it is here, HSE06's electronic permittivity can be far off."]}, "run_times": {"this_property": ["HSE06 single point (14 atoms, 3×3×3 k-mesh): 27 s on 16 vCPUs (Intel Xeon).", "HSE06 DFPT permittivity and Born charges with their ground state (14 atoms, 3×3×3 k-mesh, further k-points of its own for the field's response): 6.2 min on 32 vCPUs (Intel Xeon).", "Together these used 3.4 vCPU-hours."]}}